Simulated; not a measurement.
{"formula": "MgPtO3", "space_group": "R3c", "property": "Bader charges", "method": {"name": "r²SCAN, with Bader's analysis of the density", "program": "our DFT code", "known_error": "In our tests on over 100 crystals, our DFT code's and VASP's mean charges of an element differed by 0.01 e in the median, and by about 0.3 e at most, in perchlorates, where our DFT code's match a calculation with all the electrons."}, "notes": ["A Bader charge is not an oxidation state: in a salt it's usually smaller, and in an alloy it also counts how the atoms share the space.", "Our own script averages the atoms' charges, and gives any maximum of the density on a bond between two like atoms of a non-metal or metalloid to those atoms.", "The values leave out spin–orbit coupling.", "The remaining notes are on the crystal's structure and ground state.", "In our tests on compounds of Rh, Ir, Pd, Pt or Au with oxygen or a halogen, the gap in r²SCAN was typically 30 to 50% narrower than HSE06's, which may itself be too wide."], "values": {"mean_charges_e": {"Mg": 1.76, "Pt": 1.58, "O": -1.11}, "mean_basin_volumes_Å3": {"Mg": 4.5, "Pt": 12.9, "O": 11.7}}, "structure": {"cell": {"a": 5.149, "c": 13.722}, "sites": [["Mg", "6a", 0, 0, 0], ["Pt", "6a", 0, 0, 0.2027], ["O", "18b", 0.0348, 0.3631, 0.273]], "relaxed_in": "r²SCAN", "starting_structure": "a calculated one from the Open Quantum Materials Database"}, "ground_state": {"method": "r²SCAN", "program": "our DFT code", "energy_above_hull_meV_per_atom": 21, "magnetic_order": "none"}, "run_times": {"this_property": ["Our DFT code, r²SCAN single point with Bader charges (10 atoms, 7×7×7 k-mesh): 11 s on 4 vCPUs (AMD EPYC)."]}}